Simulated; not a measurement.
{"formula": "SrSeBr", "space_group": "Cmce", "property": "electric field gradients and quadrupole couplings", "method": {"name": "r²SCAN+rVV10", "program": "dft", "known_error": "In our tests on 74 crystals, 83 quadrupole couplings of various elements lay typically 10% from the measured ones, and within 25% four times in five, though small ones can be far off."}, "notes": ["The gradients are for atoms at rest. Vzz is the tensor's principal value of largest size. A coupling is the size of eQVzz/h, for the isotope's tabulated quadrupole moment Q (Stone, IAEA, INDC(NDS)-0833, 2021)."], "caution": "Some of these results are doubtful; see the notes after them.", "values": {"sites": {"Sr": {"Vzz_1e21_V_per_m2": 2.53, "asymmetry": 0.59, "isotope": "87Sr", "quadrupole_coupling_size_MHz": 18.7, "highest_NQR_line_MHz": 3.02}, "Se": {"Vzz_1e21_V_per_m2": 53.6, "asymmetry": 0.22}, "Br": {"Vzz_1e21_V_per_m2": 3.12, "asymmetry": 0.57, "Vzz_axis": "towards a neighbouring Sr", "isotope": "79Br", "quadrupole_coupling_size_MHz": 23.3, "highest_NQR_line_MHz": 12.3}}}, "structure": {"cell": {"a": 5.508, "b": 16.507, "c": 7.952}, "sites": [["Sr", "8f", 0, 0.1238, 0.0359], ["Se", "8e", 0.25, 0.4809, 0.25], ["Br", "8f", 0, 0.1972, 0.4023]], "relaxed_in": "r²SCAN+rVV10", "starting_structure": "a calculated one from the Alexandria database"}, "ground_state": {"method": "r²SCAN+rVV10", "program": "dft", "energy_above_hull_meV_per_atom": 50, "magnetic_order": "none"}, "notes_on_the_results": {"notes": ["By Löwdin's projections, Br's p orbital along the axis of Vzz holds 1.79 electrons, and the two across it 1.81 each on average. These counts move charge from anions to cations, so they compare only between sites with like neighbours, and to about 0.03 electron. In our tests an imbalance of under 0.2 electron followed the gradient poorly.", "At Sr and Se, a coarser mesh of k-points may change the gradient by up to a quarter, or by 0.04 × 10²¹ V/m² where it is small."]}, "run_times": {"this_property": ["r²SCAN+rVV10 single point with electric field gradients, 2 runs (12 atoms): 11 s (300 k-points) and 61 s (540 k-points) on 16 vCPUs (Intel Xeon).", "r²SCAN+rVV10 single point (12 atoms, 300 k-points): 22 s on 16 vCPUs (Intel Xeon).", "Together these used 25 vCPU-minutes."]}}